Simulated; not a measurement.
{"formula": "Zn2TeSe", "space_group": "P-4m2", "property": "relaxed structure and formation energy", "method": {"name": "r²SCAN+rVV10", "program": "dft", "known_error": "On compounds with a large volume per atom in our tests, it missed measured formation enthalpies by 0.06 eV per atom and volumes by 1.7% on average. Its competing phases and elements may have used one too. Put on one zero, their energies agreed within 0.13 meV per atom in nine of ten, but about one magnetic run in fifty ended in another state."}, "notes": ["A learned potential took the relaxation's first steps, and DFT finished it. No distortion of lower symmetry was looked for, except any that an order of spins or orbitals brings, so the crystal may be unstable against one.", "The values with spin–orbit coupling rest on a further run, with no atom moved. All the others leave it out.", "The hull is built from a list of measured and predicted phases of these elements, in the same method. Most of those were relaxed by a learned potential and then loosely by DFT, which in a few left the potential's cell as it was.", "The formation energy is relative to hcp Zn, trigonal Te and trigonal Se.", "The gap in r²SCAN+rVV10 is typically 20 to 30% too narrow, by our tests.", "With spin–orbit coupling a gap in r²SCAN+rVV10 is usually too narrow, so it needn't be nearer the real one than the gap without."], "structure": {"cell": {"a": 4.152, "c": 5.847}, "sites": [["Zn", "2g", 0, 0.5, 0.2686], ["Te", "1a", 0, 0, 0], ["Se", "1c", 0.5, 0.5, 0.5]], "relaxed_in": "r²SCAN+rVV10", "before_relaxation": {"source": "a calculated one from the Open Quantum Materials Database", "space_group": "P-4m2", "cell": {"a": 4.214, "c": 5.935}, "sites": [["Zn", "2g", 0, 0.5, 0.2673], ["Te", "1a", 0, 0, 0], ["Se", "1c", 0.5, 0.5, 0.5]]}}, "values": {"formation_energy_eV_per_atom": -0.656, "energy_above_hull_meV_per_atom": 25, "cohesive_energy_eV_per_atom": 2.8, "band_gap_eV": 1.47, "gap_is_direct": true, "least_direct_gap_eV": 1.47, "density_g_per_cm3": 5.56, "volume_Å3_per_atom": 25.2, "magnetic_order": "none", "formation_energy_with_spin_orbit_eV_per_atom": -0.651, "band_gap_with_spin_orbit_eV": 1.24, "least_direct_gap_with_spin_orbit_eV": 1.24, "dimensions_of_bonding": 3, "is_polar": false, "nearest_neighbours_Å": {"Zn–Se": 2.48, "Zn–Te": 2.6}, "neighbours": {"Zn": "2 Se at 2.48 Å and 2 Te at 2.60 Å [ZnSe₂Te₂ tetrahedron, angles 106 to 114°]", "Te": "4 Zn at 2.60 Å", "Se": "4 Zn at 2.48 Å"}, "shortest_distances_of_other_pairs_Å": {"Zn–Zn": 3.99}, "lowest_mixture_of_other_formulas": [{"formula": "ZnSe", "space_group": "F-43m", "share_of_atoms": 0.5, "formation_energy_eV_per_atom": -0.828, "structure_is_from": "the Materials Project"}, {"formula": "ZnTe", "space_group": "F-43m", "share_of_atoms": 0.5, "formation_energy_eV_per_atom": -0.534, "structure_is_from": "the Materials Project"}], "energy_above_that_mixture_meV_per_atom": 25}, "measured": ["Measured on ZnSe0.5Te0.5 (alloy, F-43m): band gap 2.12 eV.", "Measured on ZnSe0.5Te0.5 (alloy, F-43m): band gap 2.3 eV."], "notes_on_the_results": {"notes": ["Another structure of this formula, one from Alexandria in space group I-42d, lies 11 meV per atom below the crystal. That structure has a formation energy of −0.667 eV per atom and 25.1 Å³ per atom, and is listed with 8 atoms in its primitive cell. On its own mesh of k-points, that structure's gap is 1.8 eV in r²SCAN+rVV10.", "No moments survive from a start with parallel spins.", "The band gap is direct, at Γ."]}, "run_times": {"relaxation_and_ground_state": ["The learned potential PET-MAD, first guess at the structure, which DFT may not use (4 atoms): 10 s on 4 vCPUs (AMD EPYC).", "r²SCAN+rVV10 single point, 3 runs (4 atoms): from 5 s (64 k-points) to 10 s (392 k-points) on 4 vCPUs (AMD EPYC), summing to 22 s.", "r²SCAN+rVV10 relaxation (4 atoms, 96 k-points, 5 steps): 7 s on 4 vCPUs (AMD EPYC).", "r²SCAN+rVV10 single point with band energies, 2 runs (4 atoms, 96 k-points): 5 s (bands at 3 k-points) and 9 s (bands at 78 k-points) on 4 vCPUs (AMD EPYC).", "r²SCAN+rVV10+SOC single point with band energies (4 atoms, 64 k-points, bands at 9 k-points): 10 s on 4 vCPUs (AMD EPYC).", "r²SCAN+rVV10+SOC single point with band energies (4 atoms, 64 k-points, with a search for the band edges over many further k-points): 9 s on 16 vCPUs (AMD EPYC).", "Together these used 6.6 vCPU-minutes."]}}